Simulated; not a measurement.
{"formula": "V3O5F3", "space_group": "Cc", "property": "orbital make-up of the electronic states", "method": {"name": "r²SCAN+U (U = 1 eV on V), with Löwdin's projections of the states", "program": "our DFT code", "known_error": "In our tests on eleven compounds of Cr to Ni, VASP's U, which acts on other orbitals than our DFT code's, gave the d states 1 to 9 points more of the valence edge, in one made the lowest empty state another band's, and moved the d states' centre up by up to 0.4 eV and the anion's p down by up to 0.6 in the five where those were compared, while another choice of orbitals often changes a share by 10 to 60% of itself."}, "notes": ["Our DFT code projects the states on free atoms' orbitals, made orthogonal by Löwdin's method, and our own script averages over energy, so counts and shares are approximate.", "A shell's centre is the mean energy of the middle 80% of its filled states, over all its element's atoms, and its marks are the means around their 10% and 90% points. Its count includes its share of the bonds, so a formally empty shell has one too.", "What a shell has below the lowest energy that is counted, as in the 2s bands of N, O and F, is left out, so its count can be short.", "Energies are from the valence-band top, and states are counted down to −12 eV. A shell may have gaps between its marks, so its centre is a mean and needn't be a level. Weight in a distant band can pull a mark far out, and the centre too.", "The U lowers the filled states of the shell that it acts on and raises the empty ones, so these figures depend on its size.", "The shares of the highest filled and the lowest empty state are means over any states that are degenerate with them. Those within 0.3 eV can differ, since a flatter band nearby can outweigh that state.", "The rest of the states lies in shells that aren't named, such as most elements' outer s, or in no orbital, as between the atoms. Most metals' empty p shells aren't projected on, so their neighbours' counts and shares take in part of that weight.", "The remaining notes are on the crystal's structure and ground state.", "r²SCAN+U can choose the wrong magnetic order, or give one to a crystal that really has none.", "A U can give moments to a compound with one d electron that really has none, as it does the metal SrVO₃, and VO₂, whose ions really pair."], "caution": "The crystal's structure or ground state is in some doubt; see the notes after the results.", "values": {"filled_shells": {"V 3d": {"electrons_per_atom": 2.9, "centre_eV": -4.17, "lower_mark_eV": -6.4, "upper_mark_eV": -0.5}, "O 2p": {"electrons_per_atom": 4.7, "centre_eV": -3.85, "lower_mark_eV": -6.0, "upper_mark_eV": -2.0}, "F 2p": {"electrons_per_atom": 5.6, "centre_eV": -5.13, "lower_mark_eV": -6.6, "upper_mark_eV": -3.2}}, "shares_within_0.3_eV_of_the_valence_band_top_percent": {"V 3d": 67, "O 2p": 27, "F 2p": 5, "the rest": 2}, "shares_within_0.3_eV_of_the_conduction_band_bottom_percent": {"V 3d": 82, "O 2p": 13, "F 2p": 3, "the rest": 2}, "shares_of_the_highest_filled_state_percent": {"V 3d": 64, "O 2p": 31, "F 2p": 3, "the rest": 2}, "shares_of_the_lowest_empty_state_percent": {"V 3d": 87, "O 2p": 9, "F 2p": 3, "the rest": 2}, "other_spins_edge_below_the_valence_band_top_eV": 1.7, "other_spins_edge_above_the_conduction_band_bottom_eV": 0.56, "top_and_bottom_have_opposite_spins": false}, "structure": {"cell": {"a": 8.982, "b": 11.379, "c": 4.89, "beta": 91.41}, "sites": [["V", "4a", 0, 0.0898, 0], ["V", "4a", 0.0137, 0.4036, 0.5782], ["V", "4a", 0.2632, 0.1648, 0.5588], ["O", "4a", 0.1328, 0.0711, 0.6992], ["O", "4a", 0.1382, 0.3035, 0.6678], ["O", "4a", 0.3915, 0.169, 0.8732], ["O", "4a", 0.3852, 0.3061, 0.4159], ["O", "4a", 0.4002, 0.0742, 0.3786], ["F", "4a", 0.1204, 0.4616, 0.2692], ["F", "4a", 0.1479, 0.1737, 0.2083], ["F", "4a", 0.4078, 0.4536, 0.8407]], "relaxed_in": "r²SCAN+U (U = 1 eV on V)", "starting_structure": "a calculated one from the Alexandria database"}, "ground_state": {"method": "r²SCAN+U", "program": "our DFT code", "energy_above_hull_meV_per_atom": 47, "magnetic_order": "ferromagnetic"}, "notes_on_the_results": {"notes": ["The remaining notes are on the crystal's structure and ground state.", "The electrons with a U may settle in several states, and this is the lowest that a search found in this cell."]}, "run_times": {"this_property": ["Our DFT code, r²SCAN+U single point with density of states (22 atoms, 96 k-points, 768-point k-mesh for the density of states, spin-polarised): 2.1 min on 16 vCPUs (AMD EPYC)."]}}